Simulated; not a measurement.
{"film": "amorphous In–Ga–Zn oxide (In:Ga:Zn = 1:1:4)", "defect": "one H in an oxygen vacancy", "method": "Plane-wave PAW DFT in VASP 6.6.1, with the potentials In_d, Ga_d_GW, Zn, O and H, at 450 eV, in a periodic amorphous cell of about 72 metal atoms, made self-consistent at the one k-point (¼, ¼, ¼). Each run begins with a rough one in PBEsol, which in a charged cell gives a BRMIX warning, as it starts from neutral atoms. Every run is a single point at a structure that r²SCAN relaxed in our DFT code, in a cell that a learned potential had quenched. A defect's structure is a minimum from a search about one site. It needn't be the lowest there, nor its charge the stable one. The cell has one defect for about 100 O, and a uniform background cancels any charge. Its O are matched to the perfect film's by the least movement, which also names any vacant site, and a distance from the defect is from the nearest of that site and its H. r²SCAN and LAK are meta-GGAs, and HSE06 is a screened hybrid. A shift is a core electron's binding energy, as XPS sees it, less its element's mean in the perfect cell. An initial-state shift has no hole, and is that of the depth of r²SCAN's 1s level, for the metals too. A shift with the hole comes from the cost in total energy of taking an electron from one atom's O 1s, In 3d, Ga 2p or Zn 2p shell and out of the cell, while the valence electrons relax, without spin, and the atoms and the other core electrons are held. That cost less the 1s level's depth is set against its mean over eight O, or two atoms of that metal, drawn at random from the perfect cell, and the difference is added to the initial-state shift. A defect's cell is aligned with the perfect one on the levels of the half of the atoms that lie furthest from the defect. The atoms described are any hydroxyl's O, the nearest metal to any H on metal and, where electrons are trapped, the nearby metal or pair of metals whose spheres gain most s electrons in r²SCAN. Beside an H, those must also match the metals that hold the electrons in our DFT code. If that leaves no O or no metal, the most changed one is added, which is that within 4 Å whose 1s level the defect moves most, up or down. In, Ga and Zn count as bonded to O within 2.65, 2.35 and 2.5 Å, and to H within 2.45, 2.2 and 2.25, and H to O within 1.3.", "film's_making": "The film is modelled by 6 cubic, periodic and stoichiometric cells of 156 atoms, with no surface and no hydrogen of their own. A learned potential cooled each from a melt, at 10 K/ps from 1,900 to 700 K, at no pressure. 2 more of this film's cells were dropped for beginning to crystallise. r²SCAN relaxed the cells to zero pressure, though a cube keeps a shear stress of about 1 GPa, and aged them: it put a vacancy (neutral, and +2) or a proton at each O, or a hydride beside each metal atom, relaxed, undid that and relaxed again, and kept any form that was over 0.04 eV lower with no O–O or metal–metal bond. A wider search can still find lower ones. A sputtered or ALD film isn't made so, and its structure may differ.", "known_errors": "An initial-state shift can have the wrong sign beside a defect: in our first 450 or so defects, r²SCAN's hole added 0.4 to 1.0 eV at a hydroxyl, and took 0.3 to 1.0 eV from a metal with trapped electrons, 0.2 ± 0.1 from a hydride's metal and 0.1 ± 0.2 from an O beside a vacancy. Beside a charged defect that was alone, with no free carriers, the shifts would be roughly 0.2 eV higher for each positive charge and lower for each negative one, which can be 100% of them, and that isn't added. The few drawn atoms leave the zero of the shifts with a hole unsure by about 0.04 eV, or 8% of a shift of 0.5 eV. In five defects' cells, a cutoff of 600 eV or four k-points moved r²SCAN's shifts by at most 0.01 eV, or 2% of their mean size. Between gases, such shifts were within about 5% of those of PySCF with all electrons, though each metal had only two or three gases. No larger cell was tried, and no second code has repeated a film.", "lab_check": "Against hydroxyls' measured O 1s shifts in eight crystalline hydroxides and oxyhydroxides, r²SCAN's were 14% (0.16 eV) off on average, mostly too small, which passes our bar of 25%. LAK's and HSE06's were 12% off. In amorphous InGaZnO₄, ZnGa₂O₄ and ZnAl₂O₄, seven separations of O 1s from a metal's line, less the same in that metal's own oxide, were 92% (0.23 eV) off in r²SCAN, which misses that bar, though the sources themselves scatter by 0.1 to 0.3 eV. The shifts of metal–metal bonds in GaSe and InSe had the right sign and were 33% too small, but are too few for a test. No shift at a vacancy or a hydride was checked.", "series": "XPS shifts: single H atoms in oxygen vacancies in amorphous In–Ga–Zn oxide (In:Ga:Zn = 1:1:4)", "cell": {"name": "cell 5, site 98", "atoms_with_no_defect": "In12 Ga12 Zn48 O84", "side_Å": 12.55, "film's_density_g/cm³": 5.7}, "charge": "+1", "hydrogen_is": "H on metal", "metals_about_the_vacant_site_in_the_perfect_film": "InZn3", "atoms_within_4_Å_of_the_defect_or_described_below,_by_their_numbers_in_this_cell,_xyz_in_Å": "the vacant site: 0.17 -0.30 0.10; H 155: 0.00 0.00 0.00; Zn 51: -0.61 0.34 1.54; Zn 46: 0.94 1.05 -1.13; Zn 30: -0.88 -1.23 -1.05; In 7: 1.20 -2.37 0.89; O 105: -0.13 -1.48 2.31; O 89: -2.46 -0.17 -1.02; O 75: -0.28 -2.96 -0.42; O 131: 2.33 1.57 0.02; O 94: -0.45 1.61 -2.32; O 149: 0.73 1.42 2.60; O 125: 2.48 -2.21 -0.87; O 141: 2.80 -1.29 1.69; O 150: -0.05 -1.54 -2.90; O 82: 2.33 0.35 -2.38; O 116: -2.08 1.15 2.51; Ga 21: 2.40 1.90 1.83; Zn 29: 0.88 -0.31 3.66; In 11: -2.85 1.88 -1.41; Zn 57: -0.54 0.25 -3.73; In 0: 2.13 -1.70 -2.86", "atoms": [{"line": "O 1s of atom 105", "is": "the most changed O within 4 Å", "neighbours_(and_how_many_O_each_metal_has)": "Zn at 1.95 Å (4 O), Zn at 2.04 Å (3 O), Zn at 2.05 Å (4 O), In at 2.14 Å (5 O)", "from_the_defect_Å": 2.53, "in_the_perfect_film": "Zn at 1.91 Å (4 O), Zn at 2.00 Å (4 O), Zn at 2.11 Å (4 O), In at 2.16 Å (6 O)", "moved_from_there_Å": 0.2, "initial-state_shift_in_r²SCAN_eV": 0.51, "of_which_the_change_from_the_perfect_film_eV": 0.45, "shift_with_the_hole_eV": {"r²SCAN": 0.29, "LAK": 0.29, "HSE06": 0.32}}, {"line": "Zn 2p of atom 51", "is": "the nearest metal to an H on metal", "neighbours": "O at 1.94, 2.03 and 2.04 Å; H at 1.69 Å; nearest metal Zn at 2.67 Å", "from_the_defect_Å": 1.69, "in_the_perfect_film": "O at 1.87, 1.92, 2.06 and 2.11 Å; nearest metal Zn at 2.64 Å", "moved_from_there_Å": 0.12, "initial-state_shift_in_r²SCAN_eV": 1.27, "of_which_the_change_from_the_perfect_film_eV": 0.72, "shift_with_the_hole_eV": {"r²SCAN": 0.97, "LAK": 0.95, "HSE06": 1.04}}], "other_atoms_within_4_Å": {"columns": "the atom (and its neighbours), its distance from the defect in Å, its initial-state shift in r²SCAN, and the change in that from the perfect film, in eV", "rows": ["Zn 46 (3 O and 1 H, was 4 O) 1.81 0.78 1.14", "Zn 30 (3 O and 1 H, was 4 O) 1.81 1.04 0.86", "In 7 (5 O, was 6 O) 2.44 -0.23 0.42", "O 89 (InZn2, was InZn3) 2.67 -0.05 -0.25", "O 75 (InZn3) 2.75 -0.02 0.26", "O 131 (InGaZn) 2.81 -0.30 0.15", "O 94 (InZn3) 2.86 0.29 0.13", "O 149 (GaZn3) 3.05 0.38 0.06", "O 125 (In2Ga) 3.15 -0.27 0.14", "O 141 (InGaZn) 3.22 -0.34 0.26", "O 150 (InGaZn2) 3.25 0.77 0.27", "O 82 (In2Zn2) 3.34 -0.08 0.06", "O 116 (In2Zn2) 3.45 0.80 0.00", "Ga 21 (4 O) 3.56 -0.15 -0.01", "Zn 29 (4 O) 3.63 0.39 0.00", "In 11 (6 O) 3.70 0.08 -0.06", "Zn 57 (4 O) 3.78 0.36 0.03", "In 0 (5 O) 3.81 0.24 0.11"]}, "initial-state_shifts_in_r²SCAN_of_the_cell's_83_O": {"mean_change_from_the_perfect_film_of_the_11_within_4_Å_eV": 0.14, "greatest_eV": {"here": 0.83, "at_the_same_sites_in_the_perfect_film": 0.85}, "number_over_+0.8_eV": {"here": 1, "at_the_same_sites_in_the_perfect_film": 1}}, "rough_addition_to_the_shifts_beside_the_defect_if_it_were_alone,_with_no_background_or_free_carriers,_as_a_point_charge_in_the_film's_calculated_static_permittivity_eV": 0.22, "mean_seconds_for_one_hole_on_16_vCPUs,_with_the_last_two_starting_from_r²SCAN's_orbitals": {"the start in PBEsol": 342, "r²SCAN": 525, "LAK": 668, "HSE06": 3671}, "run_times": ["r²SCAN ground state, with core levels and field gradients, in VASP, 2 runs (156 atoms): 493 to 602 s each on 16 vCPUs (AMD EPYC).", "single points with a core hole in r²SCAN, then LAK, then HSE06, in VASP, 2 runs (156 atoms): 3,624 to 6,790 s each on 16 vCPUs (AMD EPYC).", "LAK ground state, with core levels and field gradients, in VASP (156 atoms): 604 s on 16 vCPUs (Intel Xeon).", "HSE06 ground state, with core levels and field gradients, in VASP (156 atoms): 3,972 s on 16 vCPUs (AMD EPYC)."]}